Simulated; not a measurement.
{"material": "amorphous SiO₂/largely crystalline HfO₂ with an oxide layer of 75% Ta and 25% In", "family": "dipole layers between amorphous silica and largely crystalline hafnia", "design": {"dopant": "In", "codopant": "Ta", "share": 75}, "added_cations_1e14_per_cm2": {"In": 1.81, "Ta": 5.44}, "method": "Learned potentials made this structure. NEP89 quenched the two films, and PET-MAD relaxed them, and then, with every mass set to 25 u, melted the middle of the stack at 5000 K, held it at 3200 K for 4.5 ps, cooled it to 1400 K in 9 ps and then to 100 K, and relaxed it. r²SCAN at 500 eV (PAW, Γ point, dipole correction) then relaxed it for up to 12 steps, towards 0.12 eV/Å. Atoms tagged 0 stayed where the potentials put them, and those tagged 2 moved as one body. The undoped stacks' and crystalline oxides' values were calculated beforehand in the DFT code, with the same PAW files. A threshold shift is the vacuum step of a blank, which is the same stack with a layer of HfO₂, less this stack's.", "check_against_measurements": "This method missed its check: for six elements, differences between mean shifts were 0.32 V off, where 0.25 was allowed and predicting no change gives 0.44. That supports a large change's direction, and not its size. The other quantities are unchecked. No measured shift was compared for In.", "limits": "There is no silicon channel, gate metal or fixed charge, and the layer was put at the interface by hand. The potentials have no explicit long-range electrostatics. PET-MAD's energies favour large dipoles more than r²SCAN's do, so it probably exaggerates differences between layers. The slab's free faces can set its gap. The melt's height is fixed by an assumed volume for each oxide, which the added thickness mostly repeats.", "note": "This is one small glass. Its step scatters from glass to glass by 0.6 to 1.2 V, depending on the layer, so only the mean of many is a prediction. A state's shares are as the DFT code divides it among the atoms, and another division would give other shares.", "zero_of_the_shifts": "The blank only adds HfO₂ to HfO₂, which should shift nothing, yet its vacuum step lies 0.26 ± 0.05 V from that of the stack with no layer, for an unknown cause. So the zero of these shifts is unsure by about that much, and those from the blank were mostly more negative than the measured ones. This layer's mean shift is negative from the blank and positive from the stack with no layer, so the calculation doesn't show which way it moves a threshold.", "threshold_shift_of_all_cells_V": {"mean": -0.148, "standard_error": 0.063, "cells": 125, "mean_from_the_stack_with_no_layer": 0.108}, "r2SCAN": {"vacuum_step_hafnia_less_silica_eV": -1.621, "slab_gap_eV": 3.164, "highest_filled_state_shares": {"O": 0.95, "Si": 0.03, "Hf": 0.01, "In": 0.0, "Ta": 0.0}, "lowest_empty_state_shares": {"O": 0.51, "Si": 0.02, "Hf": 0.07, "In": 0.36, "Ta": 0.05}, "threshold_shift_V": 0.614, "largest_force_left_eV_per_angstrom": 0.059, "dopants": {"In": {"effective_coordination_number": 4.22, "oxygen_bond_angstrom": 2.083, "share_of_its_oxygens_on_Si": 0.12, "share_of_its_oxygens_on_Hf": 0.62}, "Ta": {"effective_coordination_number": 5.12, "oxygen_bond_angstrom": 1.945, "share_of_its_oxygens_on_Si": 0.22, "share_of_its_oxygens_on_Hf": 0.63}}, "Si_O_Si_bridges": 43, "oxygens_on_one_Si": 10, "O_O_bonds": 0}, "structure_from_the_learned_potentials": {"cell_angstrom": [10.5, 10.5, 30.0], "elements": "O Si O Si O O O O O O Si O Si O O O O Si O Si O O O Si O O Si O O O O Si Si Si O O Si O Si O O O O O O O Si Si Si O Si O Si Si O Si O O O O Si O Si Si O O O O O O Si O O Hf O O Hf Hf Hf Hf O Hf O O Hf O Hf Hf Hf Hf O Hf O O O Hf O O Hf Hf O O O O O O O O O O O Hf Hf O O O O O Hf O Hf Hf O Hf Hf O O O Hf O O O O O O O Hf O O O O O O O O In O Ta O O O Ta O In Ta O Ta O O O O O O O O O O Ta Ta O", "tags": "01110011101001001010010001100110000011100011000111010000011110111111101121121222211212222111122112211222212212121121222121121112222112111112121111111111111111111111111111", "positions_angstrom": [[3.092, 1.121, 7.816], [9.55, 8.608, 11.901], [5.388, 6.201, 9.909], [5.583, 7.754, 10.41], [2.183, 6.984, 6.025], [3.866, 6.94, 8.065], [1.737, 2.192, 9.821], [9.973, 7.73, 10.592], [0.077, 1.221, 12.757], [9.058, 6.115, 8.734], [3.46, 9.725, 10.597], [5.565, 9.463, 7.658], [1.804, 0.98, 8.782], [0.421, 5.325, 10.351], [3.583, 2.873, 6.002], [0.832, 9.074, 6.663], [8.999, 2.024, 10.739], [8.568, 6.41, 7.224], [2.156, 10.154, 9.686], [7.041, 9.083, 8.219], [3.903, 4.361, 8.299], [0.482, 4.798, 17.265], [1.005, 6.893, 8.336], [4.42, 4.039, 6.785], [9.868, 6.897, 6.334], [5.768, 7.96, 12.04], [5.27, 1.763, 11.037], [9.535, 0.22, 5.655], [8.294, 2.97, 8.285], [0.561, 6.114, 15.052], [4.213, 8.453, 9.981], [8.001, 0.454, 6.188], [0.483, 0.132, 6.39], [3.167, 1.306, 6.211], [6.786, 10.088, 5.45], [8.024, 4.979, 6.601], [1.7, 5.186, 11.314], [6.959, 5.837, 12.729], [8.085, 4.775, 12.256], [7.524, 7.674, 7.466], [7.779, 2.079, 6.009], [0.487, 0.898, 7.837], [6.849, 8.597, 9.758], [9.486, 5.376, 12.822], [7.997, 10.326, 7.717], [5.934, 3.531, 6.991], [3.774, 6.914, 6.421], [7.952, 2.957, 9.911], [2.566, 2.435, 11.207], [8.315, 8.058, 12.839], [7.532, 3.424, 6.933], [5.724, 5.88, 17.401], [3.947, 5.738, 9.172], [5.308, 9.598, 6.061], [4.627, 8.132, 5.709], [0.841, 7.464, 6.813], [4.285, 0.281, 5.643], [6.496, 2.255, 10.096], [4.632, 0.372, 10.529], [8.328, 1.096, 13.389], [9.149, 0.983, 11.952], [4.343, 5.45, 5.957], [10.379, 6.578, 9.515], [6.869, 7.396, 13.079], [8.024, 4.421, 10.656], [1.476, 5.841, 12.782], [1.797, 3.677, 11.828], [2.935, 5.704, 10.425], [5.744, 1.586, 12.588], [1.712, 0.873, 5.578], [0.31, 5.174, 13.739], [7.756, 3.422, 12.987], [3.727, 3.091, 22.543], [7.117, 10.084, 20.23], [10.46, 5.4, 20.265], [8.928, 8.338, 24.498], [1.74, 10.222, 13.189], [10.225, 3.086, 24.126], [2.313, 8.339, 23.025], [4.977, 3.087, 24.127], [6.448, 10.087, 22.736], [3.535, 3.036, 20.402], [5.11, 4.192, 20.11], [8.977, 6.586, 22.54], [0.374, 10.034, 19.731], [8.928, 1.34, 24.498], [10.224, 6.586, 24.126], [10.226, 10.086, 24.127], [7.562, 1.337, 23.022], [2.07, 10.136, 16.652], [3.554, 6.61, 15.756], [9.038, 2.857, 20.456], [2.128, 6.404, 18.509], [8.977, 10.086, 22.54], [3.679, 8.34, 24.501], [7.321, 6.826, 16.645], [2.537, 1.28, 20.999], [3.678, 4.844, 24.502], [2.312, 4.84, 23.026], [8.834, 6.639, 20.367], [2.949, 1.63, 16.866], [0.869, 4.837, 24.548], [3.678, 1.34, 24.5], [8.928, 4.838, 24.499], [1.2, 6.589, 22.737], [10.345, 1.457, 20.146], [8.978, 3.087, 22.54], [6.121, 8.336, 24.546], [5.602, 3.228, 17.518], [6.45, 3.086, 22.737], [5.53, 3.755, 14.483], [4.976, 10.086, 24.127], [6.518, 4.541, 18.879], [7.661, 8.255, 20.928], [6.12, 1.337, 24.549], [2.094, 3.207, 18.987], [1.199, 3.087, 22.739], [1.199, 10.089, 22.738], [7.563, 4.837, 23.022], [6.964, 0.365, 18.107], [2.312, 1.338, 23.026], [5.142, 1.156, 17.377], [2.219, 10.047, 18.833], [7.562, 8.338, 23.023], [3.584, 10.125, 20.332], [8.334, 3.412, 18.548], [7.61, 1.499, 20.852], [3.727, 10.088, 22.542], [4.976, 6.586, 24.126], [6.448, 6.586, 22.735], [3.728, 6.59, 22.542], [7.816, 4.767, 20.77], [8.883, 9.836, 19.302], [0.87, 8.337, 24.55], [2.391, 8.319, 20.86], [4.472, 1.404, 19.392], [9.204, 3.937, 16.785], [2.478, 4.954, 20.919], [7.894, 6.277, 18.572], [0.87, 1.336, 24.55], [4.232, 9.797, 16.932], [6.12, 4.836, 24.548], [5.336, 9.384, 19.938], [8.303, 8.506, 16.828], [2.853, 9.56, 14.768], [4.728, 4.648, 16.062], [0.28, 8.907, 12.874], [1.756, 6.354, 16.511], [0.046, 2.34, 16.701], [4.104, 2.884, 10.906], [8.346, 2.753, 15.403], [1.734, 3.08, 17.224], [5.962, 1.188, 15.531], [4.446, 8.454, 15.306], [8.677, 10.206, 17.334], [2.976, 9.212, 12.031], [1.551, 6.514, 20.244], [2.61, 1.26, 12.269], [10.489, 7.917, 20.077], [8.33, 5.456, 15.86], [6.324, 7.596, 14.695], [8.992, 0.39, 15.679], [0.206, 3.617, 14.331], [0.11, 10.29, 17.686], [1.482, 8.166, 16.647], [0.993, 0.645, 15.061], [2.71, 4.377, 16.261], [6.627, 2.304, 14.107], [9.951, 1.75, 14.601], [9.028, 10.031, 11.291]]}, "structure_after_r2SCAN": {"cell_angstrom": [10.5, 10.5, 30.0], "elements": "O Si O Si O O O O O O Si O Si O O O O Si O Si O O O Si O O Si O O O O Si Si Si O O Si O Si O O O O O O O Si Si Si O Si O Si Si O Si O O O O Si O Si Si O O O O O O Si O O Hf O O Hf Hf Hf Hf O Hf O O Hf O Hf Hf Hf Hf O Hf O O O Hf O O Hf Hf O O O O O O O O O O O Hf Hf O O O O O Hf O Hf Hf O Hf Hf O O O Hf O O O O O O O Hf O O O O O O O O In O Ta O O O Ta O In Ta O Ta O O O O O O O O O O Ta Ta O", "tags": "01110011101001001010010001100110000011100011000111010000011110111111101121121222211212222111122112211222212212121121222121121112222112111112121111111111111111111111111111", "positions_angstrom": [[3.092, 1.121, 7.816], [9.537, 8.603, 11.833], [5.391, 6.2, 9.899], [5.566, 7.761, 10.369], [2.183, 6.984, 6.025], [3.866, 6.94, 8.065], [1.734, 2.187, 9.828], [10.001, 7.698, 10.571], [0.085, 1.232, 12.634], [9.058, 6.115, 8.734], [3.452, 9.719, 10.537], [5.565, 9.463, 7.658], [1.804, 0.98, 8.782], [0.428, 5.272, 10.307], [3.583, 2.873, 6.002], [0.832, 9.074, 6.663], [9.008, 2.041, 10.67], [8.568, 6.41, 7.224], [2.12, 10.139, 9.669], [7.041, 9.083, 8.219], [3.903, 4.361, 8.299], [0.468, 4.781, 17.102], [1.005, 6.893, 8.336], [4.42, 4.039, 6.785], [9.868, 6.897, 6.334], [5.718, 7.98, 11.996], [5.256, 1.753, 10.961], [9.535, 0.22, 5.655], [8.294, 2.97, 8.285], [0.455, 6.17, 14.956], [4.207, 8.457, 9.917], [8.001, 0.454, 6.188], [0.483, 0.132, 6.39], [3.167, 1.306, 6.211], [6.786, 10.088, 5.45], [8.024, 4.979, 6.601], [1.698, 5.184, 11.287], [6.903, 5.836, 12.641], [8.037, 4.783, 12.176], [7.524, 7.674, 7.466], [7.779, 2.079, 6.009], [0.487, 0.898, 7.837], [6.849, 8.6, 9.756], [9.43, 5.417, 12.722], [7.997, 10.326, 7.717], [5.934, 3.531, 6.991], [3.774, 6.914, 6.421], [7.933, 2.96, 9.878], [2.585, 2.451, 11.193], [8.283, 8.058, 12.738], [7.532, 3.424, 6.933], [5.706, 5.869, 17.227], [3.947, 5.738, 9.172], [5.308, 9.598, 6.061], [4.627, 8.132, 5.709], [0.841, 7.464, 6.813], [4.285, 0.281, 5.643], [6.491, 2.234, 10.039], [4.597, 0.382, 10.436], [8.326, 1.079, 13.259], [9.16, 0.968, 11.84], [4.343, 5.45, 5.957], [10.391, 6.548, 9.498], [6.841, 7.396, 12.989], [7.977, 4.436, 10.582], [1.426, 5.867, 12.729], [1.839, 3.694, 11.837], [2.937, 5.723, 10.422], [5.742, 1.536, 12.496], [1.712, 0.873, 5.578], [0.231, 5.216, 13.656], [7.761, 3.414, 12.893], [3.734, 3.035, 22.323], [7.08, 10.032, 20.027], [10.454, 5.355, 20.058], [8.935, 8.282, 24.277], [1.729, 10.221, 13.092], [10.232, 3.031, 23.906], [2.32, 8.283, 22.805], [4.984, 3.031, 23.907], [6.455, 10.031, 22.515], [3.532, 2.982, 20.19], [5.103, 4.143, 19.922], [8.984, 6.53, 22.32], [0.331, 10.009, 19.541], [8.934, 1.284, 24.277], [10.231, 6.53, 23.905], [10.233, 10.03, 23.906], [7.568, 1.281, 22.802], [2.042, 10.118, 16.513], [3.522, 6.614, 15.588], [8.994, 2.825, 20.237], [2.137, 6.356, 18.333], [8.984, 10.03, 22.32], [3.686, 8.284, 24.281], [7.308, 6.794, 16.458], [2.522, 1.225, 20.782], [3.685, 4.788, 24.281], [2.319, 4.784, 22.806], [8.835, 6.597, 20.15], [2.933, 1.608, 16.698], [0.876, 4.781, 24.328], [3.685, 1.284, 24.28], [8.935, 4.783, 24.278], [1.206, 6.533, 22.516], [10.313, 1.436, 19.938], [8.985, 3.031, 22.319], [6.128, 8.28, 24.325], [5.531, 3.211, 17.33], [6.457, 3.031, 22.517], [5.532, 3.721, 14.347], [4.983, 10.03, 23.906], [6.484, 4.512, 18.674], [7.646, 8.198, 20.708], [6.127, 1.281, 24.328], [2.113, 3.188, 18.772], [1.206, 3.031, 22.518], [1.206, 10.033, 22.517], [7.57, 4.781, 22.802], [6.929, 0.307, 17.933], [2.318, 1.282, 22.806], [5.112, 1.128, 17.202], [2.183, 10.004, 18.658], [7.568, 8.282, 22.802], [3.569, 10.057, 20.123], [8.28, 3.374, 18.341], [7.589, 1.449, 20.642], [3.734, 10.032, 22.322], [4.982, 6.53, 23.906], [6.455, 6.531, 22.515], [3.735, 6.534, 22.321], [7.802, 4.729, 20.57], [8.855, 9.781, 19.118], [0.877, 8.282, 24.329], [2.409, 8.251, 20.657], [4.488, 1.344, 19.225], [9.185, 3.937, 16.602], [2.475, 4.889, 20.712], [7.916, 6.218, 18.36], [0.877, 1.28, 24.33], [4.212, 9.769, 16.801], [6.127, 4.78, 24.328], [5.313, 9.307, 19.727], [8.317, 8.459, 16.64], [2.827, 9.553, 14.658], [4.689, 4.663, 15.876], [0.246, 8.924, 12.82], [1.738, 6.348, 16.355], [0.009, 2.326, 16.56], [4.116, 2.9, 10.864], [8.299, 2.702, 15.29], [1.717, 3.073, 17.019], [5.969, 1.118, 15.382], [4.432, 8.454, 15.155], [8.645, 10.163, 17.156], [2.994, 9.205, 11.981], [1.549, 6.46, 20.064], [2.642, 1.273, 12.25], [10.492, 7.875, 19.899], [8.274, 5.413, 15.648], [6.305, 7.592, 14.593], [8.987, 0.354, 15.511], [0.117, 3.66, 14.266], [0.079, 10.268, 17.515], [1.454, 8.149, 16.526], [0.977, 0.656, 14.938], [2.675, 4.367, 16.033], [6.628, 2.277, 14.0], [9.927, 1.734, 14.476], [9.042, 10.018, 11.179]]}, "run_times": ["melt and quench of 2 cells with the learned potential PET-MAD, 64 runs (170 atoms): 2,376 to 5,275 s each on 4 vCPUs (AMD EPYC, Intel Xeon).", "r²SCAN relaxation, 128 runs (170 atoms): 103 to 959 s each on 16 vCPUs (AMD EPYC, Intel Xeon).", "HSE06 single point, 4 runs (170 atoms): 453 to 756 s each on 16 vCPUs (AMD EPYC, Intel Xeon)."]}